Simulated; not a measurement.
{"formula": "Cs2TlInCl4", "space_group": "P2/m", "property": "refractive index and optical absorption", "method": {"name": "r²SCAN+rVV10 by independent particles, moved to HSE06's gap, without excitons, local fields, phonons or spin–orbit coupling", "program": "dft", "known_error": "In our tests on 54 crystals with direct gaps over 1.2 eV, it missed the refractive index measured below the gap by 3% on average, while Abbe numbers were about a quarter too high, and absorption near the edge was often only half the measured."}, "notes": ["If p, d or f levels of Tl form a band edge, spin–orbit coupling mixes them, which can brighten a weak or forbidden transition, though not one that parity forbids, and can shrink the spread between polarisations.", "The onsets share the error of HSE06's gap. In our tests on 150 semiconductors to which it gave 1 to 4 eV, HSE06 missed the measured gap by 0.3 eV on average, and was up to about 1 eV too narrow in ionic ones.", "In our tests on five halides of Tl or Pb, HSE06's gap with the coupling was 0.4 to 1.0 eV narrower than the measured one.", "Coordinates of k are in the reciprocal axes of the conventional cell.", "The remaining notes are on the crystal's structure and ground state.", "Without spin–orbit coupling, the gap in r²SCAN+rVV10 of a halide of Tl or Pb is typically about 10% too narrow.", "With spin–orbit coupling a gap in r²SCAN+rVV10 is usually too narrow, so it needn't be nearer the real one than the gap without."], "caution": "Some of these results are doubtful; see the notes after them.", "structure": {"cell": {"a": 8.021, "b": 4.721, "c": 8.172, "beta": 109.88}, "sites": [["Cs", "1a", 0, 0, 0], ["Cs", "1f", 0, 0.5, 0.5], ["Tl", "1e", 0.5, 0.5, 0], ["In", "1g", 0.5, 0, 0.5], ["Cl", "2m", 0.2735, 0, 0.7573], ["Cl", "2n", 0.2742, 0.5, 0.2586]], "relaxed_in": "r²SCAN+rVV10", "starting_structure": "a calculated one from the Alexandria database"}, "values": {"refractive_index_at_long_wavelengths": 1.83, "electronic_permittivity": 3.33, "refractive_index_at_589_nm": 1.88, "refractive_index_at_589_nm_by_polarisation": {"perpendicular to the bc plane": 1.87, "along c": 1.88, "along b": 1.88}, "birefringence_at_long_wavelengths": 0.013, "birefringence_at_589_nm": 0.011, "abbe_number": 22, "onset_of_direct_absorption_at_1_per_μm_eV": 4.05, "onset_above_band_gap_eV": 0.47, "onset_of_direct_absorption_at_10_per_μm_eV": 4.49, "direct_absorption_at_589_nm_per_μm": 0, "efficiency_of_an_ideal_solar_cell_0.5_μm_thick_by_direct_absorption_percent": 0.1}, "ground_state": {"method": "r²SCAN+rVV10", "program": "dft", "energy_above_hull_meV_per_atom": 91, "magnetic_order": "none"}, "notes_on_the_results": {"notes": ["Every transition is moved up by 0.63 eV, which makes the least direct gap 3.76 eV, as in HSE06. The band gap in HSE06 is 3.58 eV, and without phonons nothing is absorbed between the two.", "The transition across r²SCAN+rVV10's least direct gap, at the zone-boundary point k = (0.5, 0, 0), is weak: its Kane energy 2|p|²/m is 0.50 eV, as a mean over polarisations. The first transition at that point whose mean Kane energy is 1 eV or more lies 1.62 eV higher.", "Some polarisation reaches 1 per μm at 3.81 eV, and at 4.30 eV all of them do, a spread of 0.48 eV. The first polarisation lies perpendicular to the bc plane and the last at 6° from c, 82° apart.", "Up to 11 eV, the mean ε₂, smoothed by 0.1 eV, has 6 peaks, of which the lowest in energy and the most prominent are 2.7 at 5.3 eV, 5.4 at 6.3 eV, 5.4 at 7.0 eV and 3.9 at 8.0 eV.", "Spin–orbit coupling, which is left out, narrows the least direct gap by 0.10 eV, and may move the onsets by as much."]}, "run_times": {"this_property": ["HSE06 single point with band energies (8 atoms, 45 k-points, bands at 9 k-points): 26 s on 16 vCPUs (Intel Xeon).", "r²SCAN+rVV10 single point with independent-particle optics (8 atoms, 54 k-points, 86 bands, k·p interpolation between the k-points): 68 s on 4 vCPUs (Intel Xeon).", "r²SCAN+rVV10 single point with independent-particle optics (8 atoms, 54 k-points, 1 k-point for the optics, 21 empty bands): 45 s on 4 vCPUs (Intel Xeon).", "Together these used 14 vCPU-minutes."]}}